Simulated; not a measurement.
{"formula": "BaLaAu2", "space_group": "P2_1/m", "property": "Mössbauer parameters", "of": {"nucleus": "197Au"}, "method": {"name": "r²SCAN", "program": "dft", "known_error": "Those of linear gold(I) were 11 to 38% too small, and those of square-planar gold(III) up to 1.9 mm/s off, most of all where the measured one is near zero."}, "notes": ["Spin–orbit coupling is left out, which can move the gradients at and beside Au. In our tests it moved some heavy elements' by next to nothing, and Bi's in Bi₂Se₃ by over half.", "Where the asymmetry is near 1, the signs and Vzz's axis say little.", "The line was fitted to shifts from −1.47 to +2.45 mm/s, so one outside that range may be further off."], "values": {"sites": {"Au1": {"isomer_shift_mm_per_s": null, "quadrupole_splitting_mm_per_s": -2.32, "Vzz_1e21_V_per_m2": -20.7, "asymmetry": 0.6, "Vzz_axis": "along b"}, "Au2": {"isomer_shift_mm_per_s": null, "quadrupole_splitting_mm_per_s": 1.84, "Vzz_1e21_V_per_m2": 15.5, "asymmetry": 0.88, "Vzz_axis": "at 58° to its shortest bond (to La)"}}}, "structure": {"cell": {"a": 6.154, "b": 4.973, "c": 7.911, "beta": 96}, "sites": [["Ba", "2e", 0.1434, 0.25, 0.192], ["La", "2e", 0.3557, 0.25, 0.6807], ["Au", "2e", 0.6254, 0.25, 0.0519], ["Au", "2e", 0.8304, 0.25, 0.5271]], "relaxed_in": "r²SCAN", "starting_structure": "a calculated one from the Open Quantum Materials Database"}, "ground_state": {"method": "r²SCAN", "program": "dft", "energy_above_hull_meV_per_atom": 43, "magnetic_order": "none"}, "notes_on_the_results": {"notes": ["The parameters are for atoms at rest. Velocities are for the γ ray of 77.3 keV. The splitting has the sign of eQVzz, for the ground level's tabulated quadrupole moment Q of +547 mb (Stone, IAEA, INDC(NDS)-0833, 2021). A site's number counts its element's sites in the structure's order.", "At Au1 the isomer shift comes out as +6.90 mm/s.", "At Au2 the isomer shift comes out as +7.12 mm/s.", "By Löwdin's projections in the DFT code, Au1's d orbitals hold 9.65 electrons, and dxy + dx²−y² − (dxz + dyz)/2 − dz² is 0.00, with z along the axis of Vzz; Au2's d orbitals hold 9.61 electrons, and dxy + dx²−y² − (dxz + dyz)/2 − dz² is −0.02, with z along the axis of Vzz. These counts move charge from anions to cations, so they compare only between sites with like neighbours, and to about 0.03 electron. A positive imbalance makes Vzz more positive, but uneven p orbitals, which aren't counted, often outweigh it.", "The isomer shift is against a source in Pt, from the density at the nucleus by a straight line that is fitted to the measured shifts of 12 sites. It misses those by nearly a fifth of their range, so the shift isn't given as a value.", "The remaining notes are on the crystal's structure and ground state.", "Another structure of this formula, one from OQMD in space group Pmn2_1, lies 20 meV per atom below the crystal."]}, "run_times": {"this_property": ["r²SCAN single point with electric field gradients (8 atoms, 1,638 k-points): 43 s on 16 vCPUs (Intel Xeon).", "r²SCAN single point with electric field gradients on a coarser k-mesh as a check (8 atoms, 756 k-points): 70 s on 4 vCPUs (Intel Xeon).", "r²SCAN single point (8 atoms, 360 k-points): 20 s on 16 vCPUs (Intel Xeon).", "Together these used 21 vCPU-minutes."]}}